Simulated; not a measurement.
{"formula": "Ba2GeTe5", "space_group": "Cm", "property": "electric field gradients and quadrupole couplings", "method": {"name": "r²SCAN+rVV10", "program": "dft", "known_error": "In our tests on 74 crystals, 83 quadrupole couplings of various elements lay typically 10% from the measured ones, and within 25% four times in five, though small ones can be far off."}, "notes": ["The gradients are for atoms at rest. Vzz is the tensor's principal value of largest size. A coupling is the size of eQVzz/h, for the isotope's tabulated quadrupole moment Q (Stone, IAEA, INDC(NDS)-0833, 2021). A site's number counts its element's sites in the structure's order.", "Spin–orbit coupling is left out, which can move the gradients at and beside Te. In our tests it moved some heavy elements' by next to nothing, and Bi's in Bi₂Se₃ by over half."], "caution": "Some of these results are doubtful; see the notes after them.", "values": {"sites": {"Ba": {"Vzz_1e21_V_per_m2": 2.52, "asymmetry": 0.74, "Vzz_axis": "at 74° to its shortest bond (to Te)", "isotope": "137Ba", "quadrupole_coupling_size_MHz": 14.4, "highest_NQR_line_MHz": 7.81}, "Ge": {"Vzz_1e21_V_per_m2": 7.61, "asymmetry": 0.34, "isotope": "73Ge", "quadrupole_coupling_size_MHz": 36.1, "highest_NQR_line_MHz": 5.96}, "Te1": {"Vzz_1e21_V_per_m2": 50.9, "asymmetry": 0.03}, "Te2": {"Vzz_1e21_V_per_m2": -53.0, "asymmetry": 0.97}, "Te3": {"Vzz_1e21_V_per_m2": 81.5, "asymmetry": 0.02}, "Te4": {"Vzz_1e21_V_per_m2": 61.6, "asymmetry": 0.08}}}, "structure": {"cell": {"a": 8.946, "b": 11.41, "c": 7.585, "beta": 128.61}, "sites": [["Ba", "4b", 0, 0.2466, 0], ["Ge", "2a", 0.1248, 0, 0.6368], ["Te", "2a", 0.3028, 0, 0.0665], ["Te", "2a", 0.3904, 0, 0.5703], ["Te", "2a", 0.7367, 0, -0.0049], ["Te", "4b", 0.4813, 0.2909, 0.5161]], "relaxed_in": "r²SCAN+rVV10", "starting_structure": "a calculated one from the Alexandria database"}, "ground_state": {"method": "r²SCAN+rVV10", "program": "dft", "energy_above_hull_meV_per_atom": 90, "magnetic_order": "none"}, "notes_on_the_results": {"notes": ["Where the asymmetry is near 1, Vzz's sign and axis say little.", "The remaining notes are on the crystal's structure and ground state.", "The crystal lies 90 meV per atom above another structure of this formula, one built by analogy with a form of Ba₂SnTe₅, in space group Pnma.", "In r²SCAN+rVV10, a gap as narrow as this crystal's is often half the real one, or less."]}, "run_times": {"this_property": ["r²SCAN+rVV10 single point with electric field gradients (8 atoms, 5×5×5 k-mesh): 36 s on 4 vCPUs (AMD EPYC)."]}}